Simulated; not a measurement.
{"formula": "Ac2NbVO6", "space_group": "R-3", "property": "band gap", "method": {"name": "HSE06, without phonons or spin–orbit coupling", "program": "dft", "known_error": "In our tests on 44 magnetic insulators of 3d metals, HSE06 missed the measured gap, mostly an edge of absorption, by 0.7 eV on average, and was usually too wide."}, "notes": ["The least direct gap is taken within one spin.", "HSE06's band edges were sought on its k-mesh, at points where the ground state's bands lie at or near their edges, and where its own levels pointed to a narrower gap. So a place that symmetry doesn't fix is usually taken from those bands, and is only rough.", "Spin–orbit coupling, which is left out, may change this gap.", "An atomic sphere holds only a third to three quarters of a 4d or 5d ion's spin.", "Coordinates of k are in the reciprocal axes of the conventional cell.", "The remaining notes are on the crystal's structure and ground state.", "r²SCAN+U can choose the wrong magnetic order, or give one to a crystal that really has none."], "caution": "Some of these results are doubtful; see the notes after them.", "structure": {"cell": {"a": 5.88, "c": 13.551}, "sites": [["Ac", "6c", 0, 0, 0.2491], ["Nb", "3a", 0, 0, 0], ["V", "3b", 0, 0, 0.5], ["O", "18f", 0.003, 0.4332, 0.7478]], "relaxed_in": "r²SCAN+U (U = 1 eV on V)", "starting_structure": "a calculated one from the Alexandria database"}, "values": {"band_gap_eV": 1.39, "gap_type": "indirect", "valence_top_at": "near k = (0.07, 0.07, 1.5)", "conduction_bottom_at": "Γ", "least_direct_gap_eV": 1.9, "least_direct_gap_at": "near k = (0.17, −0.07, 1.43)", "band_gap_with_spin_orbit_eV": null, "sizes_of_the_largest_moments_within_atomic_spheres_μB": {"V": 2.12, "Nb": 0.39}}, "ground_state": {"method": "r²SCAN+U", "program": "dft", "energy_above_hull_meV_per_atom": 33, "band_gap_eV": 0.35, "band_gap_with_spin_orbit_eV": 0.32, "magnetic_order": "ferrimagnetic"}, "notes_on_the_results": {"notes": ["Both edges belong to the minority spin.", "HSE06 can hold up moments and open a false gap in a compound of a 4d or 5d metal that is really a metal, as many ruthenates and molybdates are.", "HSE06 with spin–orbit coupling isn't set up here for magnets. The change that the coupling makes in r²SCAN+U would leave a gap of 1.36 eV, but what it does to this partly filled shell there needn't hold in HSE06.", "The remaining notes are on the crystal's structure and ground state.", "The lowest calculated mixture of competing phases rests on the fitted energy of V, with which that metal's compounds are usually off by 0.1 eV for each of its atoms, and seldom by over 0.3. Alloys and other metal-rich compounds of V are left out in r²SCAN+U, and one of them might lower the mixture."]}, "run_times": {"this_property": ["HSE06 single point with band energies (10 atoms, 4×4×4 k-mesh, bands at 3 k-points, spin-polarised): 54 s on 16 vCPUs (Intel Xeon)."]}}